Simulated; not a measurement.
{"property": "charge levels of a point defect", "host": "zinc-blende InP", "formula": "InP", "space_group": "F-43m", "defect": "S on a site of P", "symbol": "S_P", "method": "The defects' values and the gaps are calculated by DFT, and not measured. The main ones are the hybrid HSE06's, with r²SCAN's beside them where those were obtained. The program is the DFT code, a plane-wave PAW code, at 420 eV, with one mean-value k-point in each supercell. In every functional the cell is held at r²SCAN's lattice, and the host's sites and the distances between them are r²SCAN's. At each charge r²SCAN relaxed many starts in the small cell (sites, bonds made or broken, spins and random moves), and the best of those in the main cell. HSE06 then relaxed the best few at the charges that might be stable, with further starts where a carrier might settle on one atom. In the main cell the lowest states' energies add r²SCAN's change from that k-point to a 2×2×2 mesh. Charged cells have Kumagai and Oba's correction (Phys. Rev. B 89, 195205), by our own code, with the static permittivity. Band edges are the perfect crystal's in the same functional, a hybrid's from a coarse mesh plus r²SCAN's change to a fine one, and they aren't shifted to the measured gap. As a check of the size, r²SCAN's lowest structures were relaxed again in the large cell. There is no spin–orbit coupling, dispersion term or vibrational energy. Each run's spin is collinear and fixed. Open shells with no net spin were tried only on dangling bonds in a covalent crystal, or where some moments had turned over by themselves. Holes on separate anions were mostly tried only with parallel spins, so their net spin is undecided.", "known_error": "Against 60 measured levels of pairs, most of them in Si and none a deep one in an oxide, this method's HSE06 missed by 0.09 eV on average and by at most 0.42, so close levels or spins may be in the wrong order, and 14 of the 60 came out metastable or at or beyond a band's edge. Against 18 measured binding energies HSE06 missed by 0.21 eV on average and by at most 0.74, nearly always binding too strongly. Other functionals' values weren't checked against measurements. Levels in wide-gap oxides and nitrides are probably less sure, since they move with the share of exact exchange. The large cell moved about 95% of r²SCAN's levels and bindings by 0.09 eV or less, though it tends to move a layered host's further. Searching 61 defects again, with three times the random moves, found a lower state in HSE06 for 5 of them, by 0.2 to 0.5 eV, and at 7 of 183 stable charges.", "definitions": "Each charge has the lowest sites, shape and spin that were found for it, so a level may join states on unlike sites. Levels are thermodynamic. Stable charges, structures and unlabelled values are HSE06's. A level at or just beyond an edge is of a localised state, and may lie inside the real gap, above all where HSE06's is too narrow. Another functional's values are for the same charges, from its own valence band, and may lie outside its own gap. They're left out where no such state was obtained in it, or its lowest isn't counted. A state isn't counted if a carrier has over 30% of its weight spread on the far half of the atoms, so shallow, hydrogen-like levels are missing, and such a donor or acceptor shows as charged across the gap. Nor is one in which the host breaks down at an extreme charge, by joining its anions with more holes than the parts bring or by further atoms leaving their sites, though most that have a milder charge's shape do count, as do most pairs with v_O at +2. Such states weren't searched in full. A state's energy is its cell's less the perfect cell's, with its electrons exchanged at the valence band's top and no reservoir for its atoms. Its nearest atoms are in Å from its middle. An atom's moment is the spin in its share of the cell, which can be a neighbour's dangling bond's. A small v is a vacancy.", "notes_with_values_in_HSE06_unless_they_name_another_method": [], "band_gap_eV": {"HSE06": 1.35, "r2SCAN": 1.03}, "stable_charges_in_HSE06": [1], "charge_transition_levels": [], "states": [{"method": "HSE06, with r²SCAN's change to the finer mesh in its energy", "charge": 1, "stable_for_fermi_levels_eV": [0.0, 1.35], "net_spin_μB": 0, "structure": "One S lies on a 4-fold site of P, with 4 In at 2.65 to 2.66 Å.", "energy_eV": {"HSE06": -147.827}, "of_which_Kumagai_Oba_correction_eV": 0.088, "nearest_atoms": ["S 0.00 0.00 0.00", "In 1.53 -1.53 1.53", "In -1.53 1.53 1.53", "In -1.53 -1.53 -1.53", "In 1.53 1.53 -1.53"]}], "search": {"charges_tried": [-1, 0, 1, 2, 3], "r2SCAN_relaxations_in_the_small_cell": 297, "r2SCAN_relaxations_in_the_main_cell": 13, "HSE06_relaxations": 1}, "host_crystal": {"lattice": "relaxed in r²SCAN", "primitive_cell_Å": ["2.9536 -2.9536 0.0000", "-2.9536 0.0000 -2.9536", "2.9536 2.9536 0.0000"], "atoms_Å": ["In 0.0000 0.0000 0.0000", "P 1.4768 -1.4768 -1.4768"], "static_permittivity_in_r2SCAN_xx_yy_zz": [12.7, 12.7, 12.7], "supercells": {"small": {"atoms": 64, "nearest_image_Å": 11.8}, "main": {"atoms": 216, "nearest_image_Å": 17.7, "matrix": [[-3, -6, -3], [-3, 0, 3], [-3, 0, -3]], "k_point": [0.23, -0.23, -0.25]}, "large": {"atoms": 512, "nearest_image_Å": 23.6}}}, "run_times": ["search of many r²SCAN relaxations, four at a time, in the small cell, 5 runs (64 atoms): 592 to 2,527 s each on 16 vCPUs (AMD EPYC).", "r²SCAN relaxation, in the main cell, 14 runs: 4 to 12 s each on one H100.", "HSE06 band edges, in the primitive cell (2 atoms): 10 s on 32 vCPUs (AMD EPYC).", "r²SCAN band edges, in the primitive cell, 2 runs (2 atoms): 5 to 24 s each on 32 vCPUs (AMD EPYC).", "HSE06 relaxation, in the main cell, 2 runs: 12 to 14 s each on one H100.", "r²SCAN single point, in the main cell on 2×2×2 k-points, 5 runs: 8 to 9 s each on one H100.", "r²SCAN single point, in the main cell: 4 s on one H100.", "r²SCAN relaxation, in the large cell, 2 runs: 12 to 16 s each on one H100."]}